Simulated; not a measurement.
{"formula": "CuCdPdO4", "space_group": "Imma", "property": "magnetic ground state among collinear orders", "method": {"name": "r²SCAN", "program": "dft", "known_error": "On insulators without a U in our tests, it told rightly whether a magnet has a net moment or is an antiferromagnet in 124 of 135, missed measured ordered moments by 0.4 μB on average, and gave an order to 9 of 22 that really have none. Its competing phases and elements may have used any of our builds. Put on one zero, their energies agreed within 0.13 meV per atom in nine of ten, but about one magnetic run in fifty ended in another state."}, "notes": ["The moments are spins alone, and a site's is that within a sphere whose radius is about 0.4 of its atom's shortest bond.", "A label such as O1 counts that element's sites, in the structure's order.", "r²SCAN binds monovalent Cu in oxides too weakly against divalent Cu and the metal, by about 0.1 eV for each Cu atom in our test against measurement. So it makes Cu₂O unstable against CuO and Cu, though the real one is stable."], "caution": "Some of these results are doubtful; see the notes after them.", "structure": {"cell": {"a": 5.773, "b": 6.115, "c": 9.561}, "sites": [["Cu", "4c", 0.25, 0.25, 0.25], ["Cd", "4e", 0, 0.25, 0.6594], ["Pd", "4a", 0, 0, 0], ["O", "8h", 0, 0.0396, 0.2096], ["O", "8i", 0.225, 0.25, 0.9953]], "relaxed_in": "r²SCAN", "starting_structure": "a calculated one from the Alexandria database"}, "values": {"magnetic_order": "antiferromagnetic", "kind_of_order_is_decided_in_this_method": true, "net_moment_μB_per_formula_unit": 0.0, "site_moments_μB": {"Cu": [0.64, -0.64], "O1": [0.15, -0.15, 0.0]}, "list_of_orders": [{"order": "the ground state's order (spins opposed in half of the Cu–Cu pairs at 2.88 Å, half at 5.68 Å and all at 6.11 Å)", "energy_meV_per_magnetic_atom": -7.9}, {"order": "spins opposed in half of the Cu–Cu pairs at 2.88 Å, none at 5.68 Å and none at 6.11 Å", "energy_meV_per_magnetic_atom": -4.6}, {"order": "spins opposed in half of the Cu–Cu pairs at 2.88 Å, half at 5.68 Å and none at 6.11 Å", "energy_meV_per_magnetic_atom": -4.6}, {"order": "spins opposed in none of the Cu–Cu pairs at 2.88 Å, half at 5.68 Å and all at 6.11 Å", "energy_meV_per_magnetic_atom": -2.1}, {"order": "parallel spins", "energy_meV_per_magnetic_atom": 0}, {"order": "spins opposed in all of the Cu–Cu pairs at 2.88 Å, half at 5.68 Å and all at 6.11 Å", "energy_meV_per_magnetic_atom": 3.0}]}, "ground_state": {"method": "r²SCAN", "program": "dft", "energy_above_hull_meV_per_atom": 35}, "notes_on_the_results": {"notes": ["By their coarse meshes of k-points, the list's energies can be several meV off.", "Spins are opposed in half of the Cu–Cu pairs at 2.89 Å. The spins form (110) layers 2.1 Å apart, two up and two down.", "This is the lowest state found from ten collinear starts. The list's distances and energies, per Cu, are from rougher runs with fewer k-points, on the structure relaxed from parallel spins. With the two compared states relaxed and with the full k-points, this state lies 8.7 meV per Cu below parallel spins. The list leaves out further states, from +3.0 up.", "Without a U, the gap in r²SCAN of a compound with moments on an open d shell can be several times too narrow."]}}